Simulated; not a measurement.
{"material": "amorphous SiO₂/largely crystalline HfO₂ with an oxide layer of 50% Ce and 50% Ti", "family": "dipole layers between amorphous silica and largely crystalline hafnia", "design": {"dopant": "Ti", "codopant": "Ce", "share": 50}, "added_cations_1e14_per_cm2": {"Ce": 3.63, "Ti": 3.63}, "method": "Learned potentials made this structure. NEP89 quenched the two films, and PET-MAD relaxed them, and then, with every mass set to 25 u, melted the middle of the stack at 5000 K, held it at 3200 K for 4.5 ps, cooled it to 1400 K in 9 ps and then to 100 K, and relaxed it. r²SCAN at 500 eV (PAW, Γ point, dipole correction) then relaxed it for up to 12 steps, towards 0.12 eV/Å. Atoms tagged 0 stayed where the potentials put them, and those tagged 2 moved as one body. The undoped stacks' and crystalline oxides' values were calculated beforehand in the DFT code, with the same PAW files. A threshold shift is the vacuum step of a blank, which is the same stack with a layer of HfO₂, less this stack's.", "check_against_measurements": "This method missed its check: for six elements, differences between mean shifts were 0.32 V off, where 0.25 was allowed and predicting no change gives 0.44. That supports a large change's direction, and not its size. The other quantities are unchecked. No measured shift was compared for Ce. Measured with Ti alone, in other stacks: about +0.25 V for 1 nm of its oxide (Maeng et al., Applied Physics Letters 96, 082905, 2010).", "limits": "There is no silicon channel, gate metal or fixed charge, and the layer was put at the interface by hand. The potentials have no explicit long-range electrostatics. PET-MAD's energies favour large dipoles more than r²SCAN's do, so it probably exaggerates differences between layers. The slab's free faces can set its gap. The melt's height is fixed by an assumed volume for each oxide, which the added thickness mostly repeats.", "note": "This is one small glass. Its step scatters from glass to glass by 0.6 to 1.2 V, depending on the layer, so only the mean of many is a prediction. A state's shares are as the DFT code divides it among the atoms, and another division would give other shares.", "zero_of_the_shifts": "The blank only adds HfO₂ to HfO₂, which should shift nothing, yet its vacuum step lies 0.26 ± 0.05 V from that of the stack with no layer, for an unknown cause. So the zero of these shifts is unsure by about that much, and those from the blank were mostly more negative than the measured ones.", "threshold_shift_of_all_cells_V": {"mean": -0.348, "standard_error": 0.055, "cells": 124, "mean_from_the_stack_with_no_layer": -0.085}, "r2SCAN": {"vacuum_step_hafnia_less_silica_eV": -0.501, "slab_gap_eV": 0.97, "highest_filled_state_shares": {"O": 0.95, "Si": 0.0, "Hf": 0.04, "Ti": 0.0, "Ce": 0.01}, "lowest_empty_state_shares": {"O": 0.04, "Si": 0.0, "Hf": 0.0, "Ti": 0.0, "Ce": 0.95}, "threshold_shift_V": -0.775, "largest_force_left_eV_per_angstrom": 0.109, "dopants": {"Ce": {"effective_coordination_number": 4.67, "oxygen_bond_angstrom": 2.221, "share_of_its_oxygens_on_Si": 0.32, "share_of_its_oxygens_on_Hf": 0.63}, "Ti": {"effective_coordination_number": 4.35, "oxygen_bond_angstrom": 1.875, "share_of_its_oxygens_on_Si": 0.32, "share_of_its_oxygens_on_Hf": 0.63}}, "Si_O_Si_bridges": 39, "oxygens_on_one_Si": 18, "O_O_bonds": 0}, "structure_from_the_learned_potentials": {"cell_angstrom": [10.5, 10.5, 29.0], "elements": "O O O O O O Si O Si Si Si O O O O O Si Si Si O O O O O O Si Si Si O O O Si O O O O Si O O O O Si O O O O Si Si O O Si Si O O Si O O O O O Si Si Si Si O O O Si O O O Si O O Hf O O Hf Hf Hf O O O Hf O O O O Hf O O O Hf O O Hf O O O O Hf O Hf O O Hf O O O O O O Hf Hf Hf O Hf Hf O O O Hf Hf O Hf O O O Hf O Hf O O O O O O O O Hf Hf O O Hf O O O Ti O O Ce O Ce O O O Ti O Ti O Ti O O O Ce O O Ce", "tags": "010001100100101110101101100111011110100001101111011100001100000110101010222211121121122122122121222111221222211122111111122211121211212121222211111111111111111111111111", "positions_angstrom": [[2.609, 7.785, 8.179], [4.752, 3.973, 14.582], [5.663, 5.964, 8.396], [4.306, 8.141, 6.231], [8.296, 1.01, 6.068], [6.715, 9.809, 10.065], [6.089, 1.078, 13.258], [8.242, 5.737, 7.391], [5.286, 4.387, 8.33], [0.706, 5.671, 13.63], [10.488, 8.053, 6.345], [6.395, 3.799, 7.32], [6.021, 2.246, 12.094], [2.153, 3.563, 5.611], [5.475, 3.715, 9.804], [1.144, 9.798, 9.417], [2.138, 2.192, 11.414], [8.825, 5.439, 5.905], [1.276, 8.225, 9.012], [3.838, 4.085, 7.668], [3.561, 3.007, 11.469], [2.518, 2.504, 14.764], [0.274, 1.742, 5.901], [5.846, 5.488, 12.42], [7.926, 8.25, 11.909], [6.728, 1.001, 6.398], [0.624, 3.317, 6.145], [2.75, 7.473, 14.538], [7.646, 7.156, 9.686], [9.794, 1.025, 10.754], [6.477, 1.127, 8.026], [5.74, 0.211, 9.145], [6.32, 6.874, 17.631], [3.687, 6.414, 11.134], [7.749, 4.684, 16.183], [6.797, 8.0, 7.415], [0.845, 3.747, 9.33], [1.538, 8.068, 5.827], [9.853, 0.628, 8.095], [2.889, 5.972, 6.156], [6.051, 10.086, 5.974], [2.121, 6.068, 10.851], [1.603, 2.373, 9.857], [4.785, 4.361, 5.251], [7.047, 10.345, 12.975], [1.893, 4.962, 9.693], [4.979, 2.576, 10.857], [10.172, 0.016, 9.558], [9.567, 6.902, 5.607], [9.991, 3.922, 10.22], [4.612, 6.544, 12.483], [7.84, 8.712, 10.37], [9.976, 4.324, 5.575], [4.895, 9.647, 8.295], [7.15, 6.618, 8.208], [6.222, 2.207, 5.414], [9.218, 9.223, 9.792], [1.282, 7.38, 10.387], [7.487, 4.775, 5.142], [0.604, 3.731, 7.699], [3.409, 4.463, 6.134], [5.507, 8.925, 6.977], [6.265, 3.812, 5.7], [3.609, 3.403, 15.6], [3.636, 6.362, 13.762], [0.049, 7.833, 7.997], [8.074, 3.989, 12.306], [2.859, 7.511, 6.595], [0.624, 4.454, 14.665], [9.984, 9.557, 5.996], [5.275, 8.03, 12.709], [9.77, 0.587, 6.488], [8.864, 3.581, 21.844], [1.871, 8.832, 21.851], [7.114, 10.246, 22.33], [3.614, 1.186, 23.858], [1.806, 0.523, 18.378], [9.61, 2.668, 11.856], [1.917, 1.702, 19.971], [5.366, 2.333, 23.432], [1.92, 3.426, 18.859], [3.344, 10.223, 20.272], [3.62, 8.878, 23.809], [6.95, 8.736, 17.54], [6.178, 9.268, 15.429], [1.868, 6.11, 22.042], [7.117, 6.437, 23.854], [8.055, 8.393, 19.124], [7.116, 4.996, 22.328], [1.867, 3.583, 21.847], [3.28, 10.48, 15.922], [5.369, 3.579, 21.845], [3.616, 10.245, 22.333], [7.225, 5.612, 20.082], [8.866, 8.83, 21.848], [9.043, 6.919, 19.966], [0.118, 6.437, 23.856], [5.365, 0.859, 22.044], [7.117, 1.188, 23.854], [5.36, 8.84, 19.011], [0.016, 4.132, 18.59], [0.216, 10.48, 20.27], [8.865, 2.334, 23.429], [3.618, 3.628, 23.803], [6.045, 0.301, 17.67], [1.868, 7.582, 23.434], [1.867, 0.86, 22.043], [0.116, 1.188, 23.856], [3.618, 6.435, 23.854], [9.424, 2.432, 13.886], [5.72, 4.436, 18.259], [2.87, 7.462, 18.886], [0.116, 10.247, 22.332], [3.617, 4.996, 22.328], [5.098, 0.577, 15.916], [6.537, 1.8, 14.679], [5.251, 0.29, 19.535], [3.878, 3.728, 18.445], [10.384, 5.153, 20.22], [1.193, 6.914, 14.584], [8.48, 3.185, 18.631], [5.367, 7.582, 23.43], [1.866, 2.333, 23.432], [0.116, 8.878, 23.807], [2.576, 0.274, 13.999], [2.661, 8.841, 13.732], [7.134, 0.483, 20.219], [8.866, 0.857, 22.041], [1.657, 9.035, 19.559], [5.365, 8.831, 21.845], [0.528, 0.261, 16.891], [7.417, 6.963, 14.149], [5.367, 6.108, 22.039], [4.43, 2.406, 16.655], [7.114, 8.879, 23.804], [0.734, 0.546, 14.881], [7.116, 3.63, 23.806], [4.037, 1.997, 19.487], [0.114, 3.63, 23.803], [0.116, 4.998, 22.329], [8.867, 7.582, 23.433], [8.867, 6.109, 22.042], [8.974, 5.844, 18.155], [8.992, 1.159, 19.588], [0.232, 2.409, 16.656], [3.852, 5.091, 20.03], [8.648, 8.243, 16.374], [7.478, 4.661, 18.179], [1.494, 5.56, 12.247], [2.336, 0.738, 12.034], [5.217, 6.686, 19.495], [1.007, 2.885, 12.371], [6.779, 3.99, 14.336], [3.204, 7.499, 16.076], [3.16, 4.521, 16.676], [4.843, 1.165, 10.064], [6.677, 8.6, 13.723], [1.025, 8.733, 17.46], [1.967, 7.106, 17.354], [4.619, 0.606, 13.753], [0.467, 2.6, 14.861], [0.012, 2.422, 19.881], [0.283, 7.751, 19.951], [0.774, 5.727, 17.324], [8.001, 6.034, 11.971], [9.672, 6.08, 13.344], [9.298, 0.331, 17.855], [9.205, 6.452, 15.881]]}, "structure_after_r2SCAN": {"cell_angstrom": [10.5, 10.5, 29.0], "elements": "O O O O O O Si O Si Si Si O O O O O Si Si Si O O O O O O Si Si Si O O O Si O O O O Si O O O O Si O O O O Si Si O O Si Si O O Si O O O O O Si Si Si Si O O O Si O O O Si O O Hf O O Hf Hf Hf O O O Hf O O O O Hf O O O Hf O O Hf O O O O Hf O Hf O O Hf O O O O O O Hf Hf Hf O Hf Hf O O O Hf Hf O Hf O O O Hf O Hf O O O O O O O O Hf Hf O O Hf O O O Ti O O Ce O Ce O O O Ti O Ti O Ti O O O Ce O O Ce", "tags": "010001100100101110101101100111011110100001101111011100001100000110101010222211121121122122122121222111221222211122111111122211121211212121222211111111111111111111111111", "positions_angstrom": [[2.609, 7.785, 8.179], [4.721, 3.811, 14.31], [5.663, 5.964, 8.396], [4.306, 8.141, 6.231], [8.296, 1.01, 6.068], [6.736, 9.796, 10.047], [6.076, 0.985, 13.126], [8.242, 5.737, 7.391], [5.286, 4.387, 8.33], [0.754, 5.541, 13.536], [10.488, 8.053, 6.345], [6.395, 3.799, 7.32], [6.038, 2.219, 12.03], [2.153, 3.563, 5.611], [5.472, 3.699, 9.787], [1.157, 9.783, 9.402], [2.136, 2.131, 11.337], [8.825, 5.439, 5.905], [1.28, 8.21, 9.012], [3.838, 4.085, 7.668], [3.542, 2.975, 11.442], [2.489, 2.346, 14.539], [0.274, 1.742, 5.901], [5.879, 5.381, 12.249], [8.047, 8.23, 11.873], [6.728, 1.001, 6.398], [0.624, 3.317, 6.145], [2.826, 7.368, 14.368], [7.641, 7.149, 9.68], [9.779, 0.97, 10.721], [6.477, 1.127, 8.026], [5.749, 0.2, 9.14], [6.362, 6.765, 17.334], [3.721, 6.372, 10.996], [7.792, 4.553, 15.911], [6.797, 8.0, 7.415], [0.864, 3.746, 9.302], [1.538, 8.068, 5.827], [9.853, 0.628, 8.095], [2.889, 5.972, 6.156], [6.051, 10.086, 5.974], [2.148, 6.036, 10.781], [1.61, 2.364, 9.793], [4.785, 4.361, 5.251], [7.051, 10.277, 12.817], [1.911, 4.961, 9.606], [4.962, 2.561, 10.826], [10.182, -0.021, 9.528], [9.567, 6.902, 5.607], [10.015, 3.925, 10.191], [4.678, 6.468, 12.318], [7.866, 8.705, 10.347], [9.976, 4.324, 5.575], [4.895, 9.647, 8.295], [7.15, 6.618, 8.208], [6.222, 2.207, 5.414], [9.228, 9.185, 9.722], [1.282, 7.352, 10.38], [7.487, 4.775, 5.142], [0.604, 3.731, 7.699], [3.409, 4.463, 6.134], [5.507, 8.925, 6.977], [6.265, 3.812, 5.7], [3.573, 3.271, 15.336], [3.742, 6.269, 13.618], [0.049, 7.833, 7.997], [8.054, 3.959, 12.15], [2.859, 7.511, 6.595], [0.645, 4.308, 14.533], [9.984, 9.557, 5.996], [5.378, 7.938, 12.494], [9.77, 0.587, 6.488], [8.829, 3.344, 21.538], [1.836, 8.595, 21.545], [7.08, 10.008, 22.024], [3.58, 0.949, 23.552], [1.729, 0.363, 18.092], [9.586, 2.63, 11.756], [1.889, 1.548, 19.688], [5.331, 2.096, 23.126], [1.898, 3.28, 18.577], [3.298, 10.042, 19.968], [3.585, 8.64, 23.504], [6.955, 8.644, 17.316], [6.145, 9.146, 15.218], [1.833, 5.873, 21.736], [7.082, 6.199, 23.548], [8.016, 8.192, 18.89], [7.081, 4.758, 22.022], [1.832, 3.345, 21.541], [3.235, 10.338, 15.708], [5.334, 3.342, 21.539], [3.581, 10.008, 22.027], [7.198, 5.39, 19.779], [8.831, 8.593, 21.542], [9.038, 6.743, 19.734], [0.083, 6.199, 23.55], [5.33, 0.621, 21.738], [7.082, 0.95, 23.548], [5.315, 8.7, 18.717], [-0.013, 3.946, 18.3], [0.158, 10.28, 19.971], [8.83, 2.096, 23.123], [3.583, 3.391, 23.498], [6.022, 0.189, 17.442], [1.834, 7.344, 23.128], [1.832, 0.623, 21.737], [0.081, 0.951, 23.55], [3.583, 6.197, 23.548], [9.325, 2.378, 13.76], [5.671, 4.335, 17.887], [2.834, 7.3, 18.605], [0.082, 10.01, 22.026], [3.582, 4.758, 22.022], [5.048, 0.449, 15.723], [6.521, 1.675, 14.553], [5.206, 0.141, 19.294], [3.845, 3.58, 18.167], [10.356, 4.96, 19.929], [1.286, 6.76, 14.496], [8.426, 3.012, 18.367], [5.332, 7.345, 23.124], [1.832, 2.096, 23.126], [0.081, 8.641, 23.501], [2.547, 0.124, 13.8], [2.661, 8.691, 13.5], [7.107, 0.268, 19.934], [8.831, 0.62, 21.736], [1.625, 8.869, 19.269], [5.33, 8.593, 21.539], [0.44, 0.074, 16.643], [7.43, 6.827, 13.971], [5.332, 5.87, 21.733], [4.387, 2.279, 16.396], [7.079, 8.642, 23.498], [0.683, 0.415, 14.634], [7.082, 3.392, 23.5], [4.006, 1.837, 19.182], [0.079, 3.392, 23.497], [0.081, 4.76, 22.023], [8.832, 7.345, 23.127], [8.832, 5.872, 21.736], [8.952, 5.673, 17.9], [8.954, 0.99, 19.34], [0.198, 2.25, 16.447], [3.853, 4.941, 19.728], [8.652, 8.222, 16.094], [7.437, 4.504, 17.977], [1.559, 5.452, 12.163], [2.339, 0.643, 11.849], [5.212, 6.565, 19.204], [0.977, 2.764, 12.305], [6.769, 3.854, 14.174], [3.292, 7.434, 15.896], [3.13, 4.403, 16.395], [4.832, 1.145, 10.046], [6.729, 8.525, 13.571], [0.978, 8.553, 17.162], [1.953, 6.951, 17.066], [4.598, 0.495, 13.555], [0.434, 2.452, 14.667], [-0.006, 2.242, 19.567], [0.257, 7.566, 19.644], [0.728, 5.583, 17.058], [8.034, 6.007, 11.883], [9.726, 5.974, 13.252], [9.213, 0.165, 17.592], [9.194, 6.376, 15.733]]}, "run_times": ["melt and quench of 2 cells with the learned potential PET-MAD, 64 runs (168 atoms): 2,435 to 5,540 s each on 4 vCPUs (AMD EPYC, Intel Xeon).", "r²SCAN relaxation, 128 runs (168 atoms): 388 to 6,854 s each on 16 vCPUs (AMD EPYC, Intel Xeon).", "HSE06 single point, 3 runs (168 atoms): 588 to 840 s each on 16 vCPUs (AMD EPYC)."]}